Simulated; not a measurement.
{"formula": "BaIn4", "space_group": "I4/mmm", "property": "dilute substitutional solute", "of": {"solute": "Mn"}, "method": {"name": "r²SCAN supercell, relaxed in a fixed cell and corrected for its strain", "program": "our DFT code", "known_error": "In pure non-magnetic metals, plain r²SCAN missed 22 measured heats of solution by 0.13 eV on average and up to 0.5, 32 changes of volume by 0.6 Å³ and up to 3.8, with transition metals' the worst, and 18 bindings with a vacancy by 0.07 eV and up to 0.2, and all three heats at saturation were 0.3 to 0.7 eV too high; no compound was checked."}, "notes": ["One atom of Mn took the place of one of In or Ba in a supercell of 50 atoms that repeats every 11.2 Å, and the atoms were relaxed in the fixed cell. Each of three unlike sites was calculated.", "An element's sites are numbered in the order in which the structure lists them."], "caution": "Some of these results are doubtful; see the notes after them.", "structure": {"cell": {"a": 5.006, "c": 12.103}, "sites": [["Ba", "2a", 0, 0, 0], ["In", "4d", 0, 0.5, 0.25], ["In", "4e", 0, 0, 0.3828]], "relaxed_in": "r²SCAN", "starting_structure": "a calculated one from the Materials Project"}, "values": {"replaces": "In", "site": ["In", "4d", 0, 0.5, 0.25], "heat_of_solution_from_its_element_eV": 0.36, "chemical_potential_of_the_replaced_atom_for_that_heat_from_its_element_eV": -0.3, "heat_of_solution_at_saturation_eV": 0.36, "change_of_volume_Å3_per_solute_atom": -10.2, "solute_moment_μB": 4.3}, "ground_state": {"method": "r²SCAN", "program": "our DFT code", "energy_above_hull_meV_per_atom": 0, "magnetic_order": "none"}, "repeats": [{"of": "a solute", "report": ["Mn as a solute, by VASP in r²SCAN, with the atoms where our DFT code left them, and our DFT code's values in brackets: its heat of solution is 0.35 eV (0.36), its heat at saturation is 0.35 eV (0.36) and it changes the volume by −9.2 Å³ (−10.2).", "Only the sites that gave those values were repeated. The repeat keeps the first calculation's atoms and supercell, so it doesn't show whether a lower form was missed, or test the supercell's size. It takes the first calculation's corrections for finer k-points and for the cell's swelling, its bulk modulus, and its chemical potentials as counted from the elements."], "run_times": {"this_calculation": ["Our DFT code, r²SCAN single point (5 atoms, 120 k-points): 9 s on 4 vCPUs (AMD EPYC)."]}}], "notes_on_the_results": {"notes": ["Its heat of solution on In1 is 0.36 eV, counted from antiferromagnetic δ-Mn (space group Im-3m, lower in r²SCAN than its usual form). That is for the growth of the host that favours the solute most, with a chemical potential, counted from the element at 0 K, of −0.30 eV for In, in equilibrium with solid BaIn₂ from the Materials Project. The heat would be 0.45 eV on In2 and 1.45 eV on Ba, in the growth that favours each. So those differences needn't be site preferences. The Mn prefers the site of In1 to that of Ba by 2.23 eV where the host is grown poorest in In, and the site of In1 to that of Ba by 0.80 eV where it is poorest in Ba. None of the compounds of Mn that were calculated would form first in that growth, so the heat at saturation is the same. The higher the heat at saturation, the less dissolves.", "With the Mn on In1, relaxing moves the nearest atoms: 8 In by 0.04 to 0.18 Å inwards. The Mn ends 0.07 Å off the site, and as nearest neighbours has 8 In at 2.85 to 3.55 Å. By the cell's stress and the host's bulk modulus, each atom of Mn would shrink the crystal by 10.2 Å³, or 33% of a mean atom's volume. The Mn has a moment of 4.31 μB. A real solute's may fluctuate or be screened, which this calculation can't show, and its size and heat depend on it. The cell has a net moment of 4.46 μB, along the solute's.", "On In2 the Mn would change the volume by −9.3 Å³, has a moment of 4.18 μB, and has 5 In at 2.75 to 2.84 Å. On Ba it would change the volume by −1.8 Å³, ends 1.68 Å off the site, has a moment of 4.42 μB, and has 6 In at 2.96 to 3.15 Å and 1 Ba at 3.49 Å.", "No site between the atoms was calculated. Each cell was relaxed again after the Mn had been pushed 0.3 Å off its place, so that no symmetry could hold it. That lowered the cell's energy by 0.48 eV for the lone Mn on Ba, and the results above are for that form. A lower form may still have been missed. Zero-point motion and the entropy of vibrations are left out.", "The remaining notes are on the crystal's structure and ground state.", "Learned potentials relaxed some other structures of this formula and put them higher, and DFT didn't calculate them, so one may still be lower."]}, "run_times": {"this_property": ["Our DFT code, r²SCAN single point, 15 runs: from 19 s (5 atoms, 960 k-points) to 9.2 min (50 atoms, 96 k-points, spin-polarised) on 16 vCPUs (AMD EPYC), summing to 49 min.", "Our DFT code, r²SCAN relaxation in a fixed cell, 13 runs (50 atoms, 12 k-points): from 31 s (4 steps) to 3.8 min (spin-polarised, 6 steps) on 16 vCPUs, summing to 23 min.", "Its runs, timed or not, include those on the perfect crystal, but not any shared ones behind its elements' energies and its competing phases."]}}